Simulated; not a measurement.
{"formula": "GeO", "space_group": "Pca2_1", "property": "point defect", "of": {"defect": "Ga on Ge's site"}, "method": {"name": "DD-RSH-CAM supercell at one k-point, with the atoms held where r²SCAN+rVV10 left them after a search in PBEsol, and corrected for its size", "program": "VASP 6.6.1, with our DFT code for the band gap and the permittivities, and pydefect 0.10.1 for the correction", "known_error": "Seventeen donors' levels were 0.19 eV from measured ones on average, but the six deeper than 0.1 eV were 0.4 off and the worst 1.7."}, "notes": ["Charges from +1 to −1 were calculated, in a supercell of 64 atoms whose images lie 10.5 Å apart. There, at one mean-value k-point, away from Γ, VASP relaxed eight defect structures with PBEsol, and then, with r²SCAN+rVV10, the best at each charge that the defect held. A relaxation stops, often at its first step in the second functional, once it is predicted to gain under 4 meV more in the first or 8 meV in the second, and that gain is counted. One that runs out of steps may have up to 50 meV left. The size correction (after Kumagai and Oba) uses a static permittivity of 8.1 to 11.7 by axis.", "Only the nearest neighbours are listed, so longer bonds may be left out.", "In our tests on nine oxides of Zn, Cd or main-group metals, DD-RSH-CAM's gap was always wider than the measured one, by 0.7 eV on average. So this gap may be too wide, and levels may lie nearer one edge or both than is given.", "The remaining notes are on the crystal's structure and ground state.", "The gap in r²SCAN+rVV10 is typically 20 to 30% too narrow, by our tests."], "caution": "Some of these results are doubtful; see the notes after them.", "structure": {"cell": {"a": 5.054, "b": 5.268, "c": 4.739}, "sites": [["Ge", "4a", 0.0372, 0.22, 0], ["O", "4a", 0.1232, 0.0951, 0.369]], "relaxed_in": "r²SCAN+rVV10", "starting_structure": "a guess, made by putting other elements into another crystal's structure, and relaxing or resizing it with learned potentials"}, "values": {"host_band_gap_eV": 3.24, "stable_charges": [0, -1], "further_charges_may_be_stable": true, "transition_levels": [{"charges": "0/-1", "above_valence_band_eV": 1.34, "below_conduction_band_eV": 1.91}]}, "ground_state": {"method": "r²SCAN+rVV10", "program": "our DFT code", "energy_above_hull_meV_per_atom": 170, "magnetic_order": "none"}, "notes_on_the_results": {"notes": ["VASP then ran DD-RSH-CAM on three of the defect's structures and on the perfect cell, with the atoms held. Those are the states that were stable in r²SCAN or might become so, and the hybrid hasn't tested any other charge. The valence-band top is the perfect cell's highest level, moved by r²SCAN's step from its k-point to the true top, and the gap of 3.2 eV is DD-RSH-CAM's by our DFT code. DD-RSH-CAM's share of exact exchange falls from 100% at short range to 20% at long range, which is the inverse of the crystal's electronic permittivity, and is half way between at 0.4 Å.", "As the Fermi level rises through the gap, the defect's charge goes from 0 to −1. (0/−1) lies 1.34 eV above the valence-band top and 1.91 eV below the conduction-band bottom. No positive state was found to be stable in the gap (but no starting structure put a second hole into the first one's distortion).", "Counting from the valence-band top, the study from r²SCAN+rVV10's energies, in HSE06's gap of 2.7 eV, has (0/−1) at 1.00 eV. That puts (0/−1) 1.71 eV below HSE06's conduction-band bottom. That study's energy at a charge of 0 isn't plain r²SCAN's, whose self-interaction tends to spread a carrier. The trapped hole's energy is taken from its orbital, as calculated in the same structure without that carrier.", "At a charge of −1, it has 3 O at 2.05 to 2.11 Å, where Ge had 3 O at 1.92 to 1.95 Å. At a charge of 0, with one unpaired electron and 54% of the atoms' spin on one Ga, it has 3 O at 1.93 Å, where Ge had 3 O at 1.92 to 1.95 Å.", "At a charge of 0, DD-RSH-CAM leaves a force of 0.9 eV/Å, net of any in the perfect cell, on an atom, so that state might gain up to some tenths of an eV by relaxing. With self-interaction taken out, the study in r²SCAN traps a hole 1.00 eV from the valence-band top, at a charge of 0. Methods can differ by half an eV or more on such a carrier, even on one structure."]}, "run_times": {"this_property": ["Our DFT code, r²SCAN DFPT permittivity and Born charges with their ground state (8 atoms, 108 k-points, further k-points of its own for the field's response): 10 s on 16 vCPUs (AMD EPYC).", "Our DFT code, RPA@r²SCAN dielectric matrix at one q-point with its ground state (8 atoms, 4 k-points, 1,133 empty bands, 150 eV screening cutoff): 14 s on 16 vCPUs (AMD EPYC).", "Our DFT code, DD-RSH-CAM single point (8 atoms, 5×5×5 k-mesh): 39 s on 16 vCPUs (AMD EPYC).", "Our DFT code, DD-RSH-CAM's screened stand-in single point with band energies (8 atoms, 5×5×5 k-mesh, bands at 2 k-points): 57 s on 16 vCPUs (AMD EPYC).", "Our DFT code, r²SCAN single point, 2 runs (8 atoms): 8 s (96 k-points) and 16 s (300 k-points) on 4 vCPUs (AMD EPYC).", "Our DFT code, r²SCAN single point with band energies, 2 runs (8 atoms, 96 k-points): 10 s (bands at 21 k-points) and 19 s (bands at 114 k-points) on 4 vCPUs (AMD EPYC).", "Our DFT code, HSE06 single point with band energies (8 atoms, 5×5×5 k-mesh, bands at 2 k-points): 34 s on 16 vCPUs (AMD EPYC).", "Our DFT code, r²SCAN single point with band energies (8 atoms, 192 k-points, bands at 4 k-points): 9 s on 4 vCPUs (AMD EPYC).", "Our DFT code, r²SCAN DFPT Γ-point phonons, permittivity and Born charges with their ground state (8 atoms, 108 k-points, further k-points of its own for the field's response): 20 s on 16 vCPUs (AMD EPYC).", "pydefect, finite-size charge corrections, 14 runs: 2 to 4 s each on 4 vCPUs (AMD EPYC), summing to 35 s.", "Its runs, timed or not, include those on the perfect crystal, and the semilocal search for the defect's structures."]}}